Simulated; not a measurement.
{"formula": "LiVO2F2", "space_group": "P2_1/m", "property": "orbital make-up of the electronic states", "method": {"name": "r²SCAN, with Löwdin's projections of the states", "program": "our DFT code", "known_error": "In our tests on 61 crystals, our DFT code and VASP agreed within 0.05 eV on a centre and 1 point on a share nine times in ten, but another choice of orbitals often changes a share by 10 to 60% of itself, and typically moves a centre by 0.1 eV, or by 0.3 for an early metal's d and 0.7 for a metal's p."}, "notes": ["Our DFT code projects the states on free atoms' orbitals, made orthogonal by Löwdin's method, and our own script averages over energy, so counts and shares are approximate.", "A shell's centre is the mean energy of the middle 80% of its filled states, over all its element's atoms, and its marks are the means around their 10% and 90% points. Its count includes its share of the bonds, so a formally empty shell has one too.", "What a shell has below the lowest energy that is counted, as in the 2s bands of N, O and F, is left out, so its count can be short.", "Energies are from the valence-band top, and states are counted down to −12 eV. A shell may have gaps between its marks, so its centre is a mean and needn't be a level. Weight in a distant band can pull a mark far out, and the centre too.", "The shares of the highest filled and the lowest empty state are means over any states that are degenerate with them. Those within 0.3 eV can differ, since a flatter band nearby can outweigh that state.", "The rest of the states lies in shells that aren't named, such as most elements' outer s, or in no orbital, as between the atoms. Most metals' empty p shells aren't projected on, so their neighbours' counts and shares take in part of that weight.", "The remaining notes are on the crystal's structure and ground state.", "In our tests on thirteen oxides of pentavalent V, the gap in r²SCAN was from 13% narrower than the measured one to 30% wider, and more often wider."], "caution": "The crystal's structure or ground state is in some doubt; see the notes after the results.", "structure": {"cell": {"a": 6.152, "b": 3.461, "c": 6.604, "beta": 111.29}, "sites": [["Li", "2e", 0.1636, 0.25, 0.1982], ["V", "2e", 0.3473, 0.25, 0.7648], ["O", "2e", 0.1937, 0.25, 0.5143], ["O", "2e", 0.5998, 0.25, 0.1525], ["F", "2e", 0.1077, 0.25, 0.8839], ["F", "2e", 0.6441, 0.25, 0.7457]], "relaxed_in": "r²SCAN", "starting_structure": "a calculated one from the Materials Project"}, "values": {"filled_shells": {"V 3d": {"electrons_per_atom": 2.8, "centre_eV": -3.36, "lower_mark_eV": -4.6, "upper_mark_eV": -1.2}, "O 2p": {"electrons_per_atom": 4.7, "centre_eV": -2.04, "lower_mark_eV": -4.3, "upper_mark_eV": -0.5}, "F 2p": {"electrons_per_atom": 5.6, "centre_eV": -2.98, "lower_mark_eV": -4.4, "upper_mark_eV": -1.3}}, "shares_within_0.3_eV_of_the_valence_band_top_percent": {"O 2p": 95, "F 2p": 2, "V 3d": 1, "the rest": 2}, "shares_within_0.3_eV_of_the_conduction_band_bottom_percent": {"V 3d": 87, "F 2p": 10, "O 2p": 2, "the rest": 1}, "shares_of_the_highest_filled_state_percent": {"O 2p": 95, "F 2p": 3, "V 3d": 1, "the rest": 1}, "shares_of_the_lowest_empty_state_percent": {"V 3d": 90, "F 2p": 9, "the rest": 1}}, "ground_state": {"method": "r²SCAN", "program": "our DFT code", "energy_above_hull_meV_per_atom": 21, "magnetic_order": "none"}, "notes_on_the_results": {"notes": ["The remaining notes are on the crystal's structure and ground state.", "The crystal lies 21 meV per atom above another structure of this formula, one from our own calculations in space group Pc."]}, "run_times": {"this_property": ["Our DFT code, r²SCAN single point with density of states (12 atoms, 140 k-points, 1,440-point k-mesh for the density of states): 23 s on 16 vCPUs (Intel Xeon)."]}}